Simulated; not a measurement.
{"formula": "C3H9F6N3O2V2", "space_group": "P222_1", "property": "vacancy", "of": {"defect": "O vacancy", "charge": 0}, "method": {"name": "r²SCAN+U+rVV10 (U = 1 eV on V) supercell, relaxed in a fixed cell", "program": "dft", "known_error": ""}, "notes": ["It is in an antiferromagnetic supercell of 300 atoms that repeats every 13.0 Å.", "With a U, the energy of elemental O has a shift that is fitted to measured formation enthalpies.", "In the compound the chemical potential of O is at most its element's, and wherever it is lower, the vacancy costs less by as much.", "Only the neutral defect was calculated, though in a crystal with a gap a charged one may cost less.", "The remaining notes are on the crystal's structure and ground state.", "r²SCAN+U+rVV10 can choose the wrong magnetic order, or give one to a crystal that really has none.", "A U can give moments to a compound with one d electron that really has none, as it does the metal SrVO₃, and VO₂, whose ions really pair."], "values": {"formation_energy_with_its_atom_put_in_its_element_eV": 3.64, "element_as": "O₂'s fitted energy", "change_of_net_moment_muB": 2.0}, "structure": {"cell": {"a": 3.84, "b": 6.513, "c": 19.643}, "sites": [["V", "4e", 0.4289, 0.4347, 0.0821], ["C", "2c", 0, 0.1993, 0.25], ["C", "4e", 0.1011, 0.1239, 0.7216], ["O", "4e", 0.4337, 0.4825, 0.8417], ["N", "2a", 0.939, 0, 0], ["N", "4e", 0.1598, 0.0782, 0.2948], ["H", "2c", 0, 0.3645, 0.25], ["H", "4e", 0.096, 0.0424, 0.04], ["H", "4e", 0.2133, 0.2481, 0.6927], ["H", "4e", 0.2162, 0.1218, 0.5132], ["H", "4e", 0.3097, 0.1242, 0.3353], ["F", "4e", 0.0701, 0.4121, 0.4331], ["F", "4e", 0.4286, 0.144, 0.096], ["F", "4e", 0.435, 0.3219, 0.9744]], "relaxed_in": "r²SCAN+U+rVV10 (U = 1 eV on V)", "starting_structure": "a measured one from the Crystallography Open Database"}, "ground_state": {"method": "r²SCAN+U+rVV10", "program": "dft", "energy_above_hull_meV_per_atom": 105, "magnetic_order": "antiferromagnetic"}, "notes_on_the_results": {"notes": ["Relaxing moves the nearest atom, V, by 0.27 Å outwards. The distances that shorten by 0.4 Å or more, to under 3.6 Å, are 1 H–V from 3.88 to 3.32 Å, 1 H–O from 3.41 to 2.92 Å, 1 F–H from 3.36 to 2.72 Å, 1 F–H from 3.36 to 2.96 Å, 1 F–H from 4.15 to 3.44 Å, 1 F–H from 4.03 to 3.49 Å and 4 more, which may include new bonds. One further H atom moves by 0.7 Å.", "The crystal's gap in r²SCAN+U+rVV10 is 2.64 eV, and the vacancy leaves 3.0 electrons in it, about 1.6 eV above the valence band. Further filled levels lie up to about 0.2 eV above the valence band.", "Taken as a simple anion's, the vacancy frees two electrons. A U can hold them on single atoms, so relaxations were started with them on chosen atoms, and with none chosen. In the lowest, they go mainly to 1 V at 1.6 Å from the empty site. The moment within that atom's sphere is 2.2 μB, against 0.7 in the crystal. Of the three starts, two ended in that state. The start on 1 V at 1.6 Å and 1 V at 4.1 Å ended with them on 1 V at 1.6 Å, 0.36 eV higher. Other placements may be lower.", "A learned potential (PET-OMat) gave DFT its first guess, and found no other low minimum by pushing the atoms around this vacancy."]}, "run_times": {"this_property": ["Choice of a supercell: 1 s on 16 vCPUs (AMD EPYC).", "The learned potential PET-OMat, relaxations of a supercell with a vacancy (299 atoms, 1 defect position): 16 min on 16 vCPUs (AMD EPYC).", "r²SCAN+U+rVV10 relaxation in a fixed cell, 4 runs (3 k-points, spin-polarised): from 2.6 min (300 atoms, 6 steps) to 19 min (299 atoms, 8 steps) on 16 vCPUs, summing to 47 min.", "r²SCAN+U+rVV10 single point, 4 runs (spin-polarised): from 32 s (100 atoms, 9 k-points) to 9.9 min (300 atoms, 8 k-points) on 16 vCPUs, summing to 14 min.", "Together these used 21 vCPU-hours.", "Its runs, timed or not, include those on the perfect crystal, but not any shared ones behind its element's energy."]}}